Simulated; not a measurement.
{"formula": "C5H5BBrNO2", "space_group": "P2_1/c", "property": "spin–orbit splittings at the band edges", "method": {"name": "r²SCAN with spin–orbit coupling", "program": "dft", "known_error": "In our tests on 11 semiconductors with no atom heavier than tellurium, r²SCAN's split-off energies were typically 5% under the measured ones (in Carrier and Wei, arXiv:cond-mat/0403409), while its gaps are usually too narrow, and its spin splittings have had only one test against measurement (Sakano et al., arXiv:1205.3005)."}, "notes": ["The bands, and so the gap, were made self-consistent with spin–orbit coupling, with no atom moved.", "The crystal has an inversion, which with time reversal keeps every level twofold, so no band's spins are split.", "Coordinates of k are in the reciprocal axes of the conventional cell.", "The remaining notes are on the crystal's structure and ground state.", "In a crystal of molecules, the gap in r²SCAN+rVV10 was typically 35 to 45% narrower than by G₀W₀ in our tests."], "caution": "The crystal's structure or ground state is in some doubt; see the notes after the results.", "structure": {"cell": {"a": 7.008, "b": 6.936, "c": 13.747, "beta": 98.91}, "sites": [["C", "4e", 0.1334, 0.0101, 0.3219], ["C", "4e", 0.1753, 0.5474, 0.9198], ["C", "4e", 0.2854, 0.0812, 0.484], ["C", "4e", 0.2998, 0.2085, 0.8502], ["C", "4e", 0.3498, 0.2537, 0.4498], ["H", "4e", 0.0493, 0.5805, 0.7668], ["H", "4e", 0.0922, 0.1857, 0.1649], ["H", "4e", 0.1316, 0.5727, 0.5672], ["H", "4e", 0.3212, 0.0453, 0.5616], ["H", "4e", 0.4366, 0.1468, 0.9983], ["B", "4e", 0.105, 0.7454, 0.9571], ["O", "4e", 0.0309, 0.142, 0.0984], ["O", "4e", 0.1848, 0.6959, 0.5484], ["N", "4e", 0.1932, 0.1764, 0.2873], ["Br", "4e", 0.3904, 0.5205, 0.2957]], "relaxed_in": "r²SCAN+rVV10", "starting_structure": "a measured one from the Crystallography Open Database"}, "values": {"r²SCAN_gap_without_the_coupling_eV": 3.74, "r²SCAN_gap_with_the_coupling_eV": 3.73, "valence_top_at": "zone-boundary point k = (0.5, 0, 0)", "conduction_bottom_at": "zone-boundary point k = (0.5, 0, 0)", "valence_spin_splitting_meV": 0, "valence_spin_splitting_coefficient_α_eV_Å": 0, "conduction_spin_splitting_meV": 0, "conduction_spin_splitting_coefficient_α_eV_Å": 0}, "ground_state": {"method": "r²SCAN+rVV10", "program": "dft", "energy_above_hull_meV_per_atom": 316, "magnetic_order": "none"}, "notes_on_the_results": {"notes": ["Without the coupling, neither edge is a threefold level that lies clear of the other bands, so no split-off energy is given.", "The remaining notes are on the crystal's structure and ground state.", "Its volume ends 7% smaller and its cell's a ends 7% shorter than in the measured structure from which it began. The calculation leaves out thermal and zero-point expansion."]}, "run_times": {"this_property": ["r²SCAN single point, 2 runs (60 atoms): 4 s (18 k-points) and 28 s (64 k-points) on 16 vCPUs.", "r²SCAN single point with band energies, 3 runs (60 atoms, 18 k-points): from 7 s (bands at 26 k-points) to 47 s (bands at 66 k-points) on 16 vCPUs, summing to 68 s.", "r²SCAN+SOC single point with band energies (60 atoms, 18 k-points, with a search for the band edges over many further k-points): 46 s on 16 vCPUs (Intel Xeon).", "Together these used 39 vCPU-minutes."]}}